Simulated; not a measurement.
{"formula": "PuB2C", "space_group": "R-3m", "property": "relaxed structure and formation energy", "method": {"name": "r²SCAN", "program": "dft", "known_error": "On compounds of Pa to Cm in our tests, with or without rVV10, it missed over 50 measured formation enthalpies by 0.07 to 0.08 eV per atom and 147 volumes by 2.2% on average."}, "notes": ["A learned potential took the relaxation's first steps, and DFT finished it. No distortion of lower symmetry was looked for, except any that an order of spins or orbitals brings, so the crystal may be unstable against one.", "The values with spin–orbit coupling rest on a further run, with no atom moved and the spins started along c. All the others leave it out. With Pa to Cm we haven't tested the coupling's effect on the formation energy, which can differ much between functionals.", "The hull is built from a list of measured and predicted phases of these elements, in the same method. Most of those were relaxed by a learned potential and then loosely by DFT, which in a few left the potential's cell as it was.", "In our tests the cohesive energies of Th to Cm missed by up to 1 eV per atom.", "The density takes Pu's mass number as 244.", "The states at the Fermi level are averaged over about 0.1 eV.", "A label such as Pu1 counts that element's sites, in the structure's order.", "Our list of phases has no other structure of this formula, so none was compared.", "A partly filled 5f shell has several states in r²SCAN, and a calculation can end in one that is up to 0.1 eV per atom above the lowest, with another gap and another ranking of the magnetic orders. In our tests, r²SCAN's volumes for metals with moments on plutonium ran from 6% too small to 10% too large.", "The moments on plutonium are the spins alone, without the orbital moment, which opposes the spin and is usually as large or larger. The real moments on plutonium, and their order, may be quite different, and in many such metals they vanish. With five 5f electrons plutonium's real moment is about 1 μB at most, and with six it is zero, so a larger spin here doesn't mean a larger real moment.", "Plutonium has no stable isotope, so this crystal is radioactive.", "DFT can miss strong correlation in the 5f bands of plutonium, so the real states at the Fermi level may be quite different.", "r²SCAN can give a metal moments that are too large, or that the real one lacks, and can choose the wrong order."], "caution": "Some of these results are doubtful; see the notes after them.", "structure": {"cell": {"a": 6.586, "c": 11}, "sites": [["Pu", "3a", 0, 0, 0], ["Pu", "6c", 0, 0, 0.3105], ["B", "18g", 0.2738, 0, 0.5], ["C", "9d", 0.5, 0, 0.5]], "relaxed_in": "r²SCAN", "before_relaxation": {"source": "a calculated one from the Materials Project", "space_group": "R-3m", "cell": {"a": 6.588, "c": 10.921}, "sites": [["Pu", "3a", 0, 0, 0], ["Pu", "6c", 0, 0, 0.3119], ["B", "18g", 0.2738, 0, 0.5], ["C", "9d", 0.5, 0, 0.5]]}}, "values": {"formation_energy_eV_per_atom": -0.516, "energy_above_hull_meV_per_atom": 0, "cohesive_energy_eV_per_atom": 6.32, "band_gap_eV": 0.0, "states_at_fermi_level_per_eV_per_atom": 0.63, "unenhanced_sommerfeld_coefficient_mJ_per_K2_per_mol_of_atoms": 1.47, "density_g_per_cm3": 10.04, "volume_Å3_per_atom": 11.48, "magnetic_order": "ferrimagnetic", "kind_of_order_is_decided_in_this_method": false, "net_moment_μB_per_formula_unit": 1.73, "formation_energy_with_spin_orbit_eV_per_atom": -0.526, "band_gap_with_spin_orbit_eV": 0.0, "states_at_fermi_level_with_spin_orbit_per_eV_per_atom": 0.6, "dimensions_of_bonding": 3, "is_polar": false, "nearest_neighbours_Å": {"B–C": 1.49, "Pu–C": 2.47}, "neighbours": {"Pu1": "6 C at 2.64 Å, 12 B at 3.03 Å and 2 Pu at 3.42 Å", "Pu2": "3 C at 2.47 Å, 12 B (6 at 2.76 and 6 at 2.89 Å) and 1 Pu at 3.42 Å", "B": "1 C at 1.49 Å, 2 B at 1.80 Å and 2 Pu at 2.76 Å", "C": "2 B at 1.49 Å (180° apart) and 4 Pu (2 at 2.47 and 2 at 2.64 Å)"}, "lowest_mixture_of_other_formulas": [{"formula": "PuB4", "space_group": "P4/mbm", "share_of_atoms": 0.375, "formation_energy_eV_per_atom": -0.605, "structure_is_from": "the Materials Project"}, {"formula": "PuB2C2", "space_group": "P4/mbm", "share_of_atoms": 0.375, "formation_energy_eV_per_atom": -0.441, "structure_is_by_analogy": true}, {"formula": "Pu2BC2", "space_group": "I4/mmm", "share_of_atoms": 0.25, "formation_energy_eV_per_atom": -0.431, "structure_is_from": "OQMD"}], "energy_above_that_mixture_meV_per_atom": -16}, "measured": ["Measurements find no magnetic order, down to 2 K, by magnetic susceptibility and heat capacity, on a polycrystal (Klimczuk et al., arXiv:1512.04141, 2015).", "The measured Debye temperature is 390 K, from the low-temperature heat capacity, on a polycrystal (Klimczuk et al., arXiv:1512.04141, 2015).", "The measured Sommerfeld coefficient is 14 mJ/K² per mole of formula units, at low temperatures, by relaxation calorimetry, on a polycrystal (Klimczuk et al., arXiv:1512.04141, 2015).", "Measured: Sommerfeld coefficient 3.5 mJ/(K² mol of atoms) (at low temperatures, by relaxation calorimetry, on a polycrystal)."], "notes_on_the_results": {"notes": ["The formation energy is relative to distorted δ-Pu (not its usual form, antiferromagnetic in r²SCAN, unlike the real metal), α-rhombohedral B and graphite.", "The relaxed crystal is itself among the listed phases, one from the Materials Project, and the Materials Project or the COD lists a sample in its space group.", "The magnetic order is undecided, since most of the net moment is that of Pu spins, alone or in chains or layers, on which the other spins' couplings largely cancel, and no order was obtained that differs only in that these alternate.", "In its magnetic order, a distortion shifts atoms by up to 0.01 Å, which is averaged out in the structure that is given."]}, "run_times": {"relaxation_and_ground_state": ["r²SCAN single point, 5 runs (12 atoms, spin-polarised): from 23 s (80 k-points) to 2.1 min (400 k-points, light settings) on 4 vCPUs (AMD EPYC), summing to 6.0 min.", "r²SCAN single point, 10 runs (spin-polarised): from 30 s to 2.3 min (both of those: 24 atoms, 200 k-points, light settings) on 16 vCPUs (AMD EPYC), summing to 12 min.", "r²SCAN relaxation, 3 runs (spin-polarised, 7 steps): from 65 s to 2.0 min (both of those: 12 atoms, 7×7×7 k-mesh) on 16 vCPUs (AMD EPYC), summing to 4.7 min.", "r²SCAN single point with band energies (12 atoms, 800 k-points, bands at 182 k-points, spin-polarised): 74 s on 16 vCPUs (AMD EPYC).", "r²SCAN single point with density of states (12 atoms, 175 k-points, 1,400-point k-mesh for the density of states, spin-polarised): 37 s on 16 vCPUs (AMD EPYC).", "r²SCAN+SOC single point with density of states (12 atoms, 175 k-points, 1,400-point k-mesh for the density of states): 1.9 min on 16 vCPUs (AMD EPYC).", "Together these used 5.8 vCPU-hours."]}}